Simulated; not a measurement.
{"series": "Core levels after adsorption of O on amorphous Al₂O₃", "what_changes": "how the surface is ended", "about": "These values are gathered from the members' own records, and the series may have further members that aren't given here. A pair of members is compared in the methods that have both. The methods disagree on it if two put it in opposite orders, each by more than any stated margin, and it's otherwise too close to tell if one is within that margin. Signs are counted likewise. A percentage is null where the mean size is within the margin. Agreement between methods doesn't show that they're right.", "quantities": [{"quantity": "O 1s binding energy from the clean face's vacuum level, in eV", "methods_and_checks": ["Plane-wave PAW DFT in VASP 6.6.1, as the difference of total energies with and without a core hole, corrected on a surface for the hole's periodic images. Each functional takes the same structure, which r²SCAN+rVV10 in our DFT code relaxed, mostly from a learned potential's proposal. Each element's binding energies are tied to one measured line, so the functionals' agreement on their size shows little, and it's their changes between members that test them. The runs have a frozen core, and on our test molecules r²SCAN's 2p shifts of Al, Si, P and S were on average 6 to 7% larger than all-electron PySCF's, by up to 0.6 eV, and some metals' were off by as large a share or more. A small shift whose initial- and final-state parts nearly cancel can be off by a larger one. A member with unlike atoms of an element gives the sort that its note names. Unless the quantity names an element, that atom can be of another element from one member to the next, as the one that binds comes first. Outside metals each face has its own zero, its vacuum level, so a change of binding energy between faces includes that of their potentials, and spectra wouldn't show it as it stands. Members can differ in their site and coverage, and their own records have the known errors."], "members": [{"member": "bare amorphous Al₂O₃", "note": "1s of O, bonded to O and Al of the surface; its own record has a doubt. Its energy was slow to settle, probably as electrons drifted into a level that the hole pulls down, so every functional's value may include some or all of that transfer. Its values, but for PBEsol's, are from a second start, which stops sooner, with less transfer of electrons, and where a transfer is real the first may be the better.", "HSE06": 537.48}, {"member": "amorphous Al₂O₃ with 7.2 F per nm²", "note": "1s of O, bonded to O and Al of the surface; its own record has a doubt; its sort is unchecked against measurements. Its energy was slow to settle, probably as electrons drifted into a level that the hole pulls down, so every functional's value may include some or all of that transfer.", "HSE06": 538.89, "PBEsol": 538.7}, {"member": "amorphous Al₂O₃ with 7.2 OH per nm²", "note": "1s of O, bonded to O and Al of the surface; its own record has a doubt. Its energy was slow to settle, probably as electrons drifted into a level that the hole pulls down, so every functional's value may include some or all of that transfer. Its values, but for PBEsol's, are from a second start, which stops sooner, with less transfer of electrons, and where a transfer is real the first may be the better.", "HSE06": 537.69, "PBEsol": 537.45}]}, {"quantity": "shift from the substrate's own line, of a surface atom that the species has changed, in eV", "methods_and_checks": ["Plane-wave PAW DFT in VASP 6.6.1, as the difference of total energies with and without a core hole, corrected on a surface for the hole's periodic images. Each functional takes the same structure, which r²SCAN+rVV10 in our DFT code relaxed, mostly from a learned potential's proposal. Each element's binding energies are tied to one measured line, so the functionals' agreement on their size shows little, and it's their changes between members that test them. The runs have a frozen core, and on our test molecules r²SCAN's 2p shifts of Al, Si, P and S were on average 6 to 7% larger than all-electron PySCF's, by up to 0.6 eV, and some metals' were off by as large a share or more. A small shift whose initial- and final-state parts nearly cancel can be off by a larger one. A member with unlike atoms of an element gives the sort that its note names. Unless the quantity names an element, that atom can be of another element from one member to the next, as the one that binds comes first. Outside metals each face has its own zero, its vacuum level, so a change of binding energy between faces includes that of their potentials, and spectra wouldn't show it as it stands. Members can differ in their site and coverage, and their own records have the known errors."], "members": [{"member": "bare amorphous Al₂O₃", "note": "1s of surface O bonded to 2 Al, and to O of the species; its own record has a doubt. Its energy was slow to settle, probably as electrons drifted into a level that the hole pulls down, so every functional's value may include some or all of that transfer. Its values, but for PBEsol's, are from a second start, which stops sooner, with less transfer of electrons, and where a transfer is real the first may be the better.", "HSE06": 1.28, "PBEsol": 1.36}, {"member": "amorphous Al₂O₃ with 7.2 F per nm²", "note": "1s of surface O bonded to 2 Al, and to O of the species; its sort is unchecked against measurements", "r²SCAN": 1.91, "HSE06": 1.98, "PBEsol": 1.88}, {"member": "amorphous Al₂O₃ with 7.2 OH per nm²", "note": "2p3/2 of surface Al bonded to 4 O, and to O of the species", "r²SCAN": -0.11, "HSE06": -0.1, "PBEsol": -0.09}]}]}